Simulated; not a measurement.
{"formula": "Ni20AlB14", "space_group": "Fm-3m", "property": "plasma frequency and Fermi velocity", "method": {"name": "r²SCAN", "program": "The DFT code and BoltzTraP2 26.3.1", "known_error": "In our tests on 28 metals, its plasma frequencies missed the measured ones by 13% in the median and were mostly too high, most of all in the magnets Fe and FeSn, at 1.7 and 2.6 times the measured."}, "notes": ["BoltzTraP2 interpolated the bands from 1240 irreducible k-points. The sums over the Fermi surface are at 300 K, without spin–orbit coupling. The plasma frequency is Drude's, unscreened. All electrons are taken to have one mean free path λ, which isn't calculated. Correlations that make electrons heavier are left out."], "structure": {"cell": {"a": 10.579}, "sites": [["Ni", "32f", 0.3784, 0.3784, 0.3784], ["Ni", "48h", 0, 0.1672, 0.1672], ["Al", "4a", 0, 0, 0], ["B", "24e", 0.2765, 0, 0], ["B", "32f", 0.1895, 0.1895, 0.1895]], "relaxed_in": "r²SCAN", "starting_structure": "a calculated one from the Materials Project"}, "values": {"plasma_frequency_eV": 2.27, "rms_fermi_velocity_1e5_m_per_s": 1.56, "resistivity_times_mean_free_path_1e-16_ohm_m2": 16.7}, "ground_state": {"method": "r²SCAN", "program": "dft", "energy_above_hull_meV_per_atom": 32, "magnetic_order": "none"}, "notes_on_the_results": {"notes": ["On their own k-mesh, these sums have 0.69 states per eV and atom at the Fermi level."]}, "run_times": {"this_property": ["r²SCAN single point with band energies, 13 runs (35 atoms, 6×6×6 k-mesh): from 15 s (bands at 35 k-points) to 1.9 min (bands at 320 k-points) on 16 vCPUs (AMD EPYC), summing to 15 min.", "BoltzTraP2, band interpolation and Boltzmann transport, 6 runs (35 atoms, 10 bands): from 4 s (20 irreducible k-points) to 26 s (1,240 irreducible k-points) on 4 vCPUs (Intel Xeon), summing to 51 s.", "Together these used 4.2 vCPU-hours."]}}